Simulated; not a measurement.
{"formula": "MgNiO3", "space_group": "R-3", "property": "Raman spectrum", "method": {"name": "harmonic modes at Γ, from force constants and Born charges by perturbation theory in r²SCAN+U, and Raman tensors by perturbation theory in r²SCAN, with Placzek's formula for a powder's areas at 532 nm and 300 K, off resonance", "program": "The DFT code, with our own scripts for the modes, their symmetries and their areas", "known_error": "In our tests on 40 insulators, half of 110 measured Raman lines were met within 1.4%, and nine in ten within 7%; the line of largest area was the one that is measured strongest in 8 of 10 crystals (whose spectra we took from memory), and no efficiency was set against a measured one."}, "notes": ["Strongest means of largest area. Widths aren't calculated, and a narrow line may stand taller.", "Only a few kinds of bond are examined in naming a mode's motion, so it may also stretch others.", "The remaining notes are on the crystal's structure and ground state.", "In a compound of low-spin Fe, Co or Ni without moments, the gap in r²SCAN+U can be too wide as well as too narrow."], "caution": "Some of these results are doubtful; see the notes after them.", "values": {"lines_allowed_by_symmetry": 10, "strongest_line_cm-1": 692, "strongest_line_percent_of_area": 35, "strongest_line_efficiency_1e-9_per_cm_per_sr": 2700, "total_efficiency_1e-9_per_cm_per_sr": 7700, "lines": [{"frequency_cm-1": 281, "symmetry": "Ag", "area_percent_of_strongest": 16, "kinetic_energy_and_motion": "Mg 77%"}, {"frequency_cm-1": 313, "symmetry": "Eg", "area_percent_of_strongest": 18, "kinetic_energy_and_motion": "O 77%, Mg 23%"}, {"frequency_cm-1": 345, "symmetry": "Ag", "area_percent_of_strongest": 8, "kinetic_energy_and_motion": "Ni 72%, Mg 16%"}, {"frequency_cm-1": 364, "symmetry": "Eg", "area_percent_of_strongest": 12, "kinetic_energy_and_motion": "Mg 45%, Ni 34%, O 21%"}, {"frequency_cm-1": 430, "symmetry": "Eg", "area_percent_of_strongest": 18, "kinetic_energy_and_motion": "Ni 53%, Mg 28%, O 19%"}, {"frequency_cm-1": 453, "symmetry": "Ag", "area_percent_of_strongest": 12, "kinetic_energy_and_motion": "O 92%; stretches Mg–O"}, {"frequency_cm-1": 541, "symmetry": "Eg", "area_percent_of_strongest": 78, "kinetic_energy_and_motion": "O 91%; stretches Ni–O"}, {"frequency_cm-1": 579, "symmetry": "Ag", "area_percent_of_strongest": 9, "kinetic_energy_and_motion": "O 89%; stretches Ni–O"}, {"frequency_cm-1": 663, "symmetry": "Eg", "area_percent_of_strongest": 14, "kinetic_energy_and_motion": "O 92%; stretches Ni–O and Mg–O"}, {"frequency_cm-1": 692, "symmetry": "Ag", "area_percent_of_strongest": 100, "kinetic_energy_and_motion": "O 98%; stretches Ni–O and Mg–O"}], "optical_modes_by_where_symmetry_allows_them": {"Raman": "5Ag + 5Eg", "infrared": "4Au + 4Eu"}, "mean_electronic_permittivity": 6.97}, "structure": {"cell": {"a": 4.879, "c": 13.52}, "sites": [["Mg", "6c", 0, 0, 0.1393], ["Ni", "6c", 0, 0, 0.3396], ["O", "18f", 0.0182, 0.3778, 0.923]], "relaxed_in": "r²SCAN+U (U = 2.4 eV on Ni)", "starting_structure": "a guess, made by putting other elements into another crystal's structure, and relaxing or resizing it with learned potentials"}, "ground_state": {"method": "r²SCAN+U", "program": "dft", "energy_above_hull_meV_per_atom": 78, "magnetic_order": "none"}, "notes_on_the_results": {"notes": ["The line at 541 cm⁻¹ is 78% as strong as the strongest, so the calculation's error could make them change places.", "In the vibration at 692 cm⁻¹, with the largest move of an atom taken as 0.1 Å, the first-order changes of length include +0.06 to +0.07 Å for Ni–O (1.86 to 1.88 Å long, and changing most at 1.86) and −0.10 to −0.02 Å for Mg–O (1.99 to 2.16 Å long, and changing most at 1.99).", "With a least direct gap of only 1.72 eV in r²SCAN, the Raman strengths are rough, and in our test a gap of 1.2 eV gave ZnO the wrong strongest line. They grow fast as a gap narrows, so any error in the gap shows in them, and a laser of 2.33 eV that is near the real gap, or above it, gives other strengths, by resonance.", "A separate calculation of its harmonic spectrum, by frozen waves, found no imaginary mode at its own wavevectors."]}, "run_times": {"this_property": ["r²SCAN+U DFPT Γ-point phonons, permittivity and Born charges with their ground state (10 atoms, 196 k-points, 256-point k-mesh for the field's response in a reduced basis, 840-point k-mesh for the sum of the electric susceptibility): 4.2 min on 16 vCPUs (AMD EPYC).", "r²SCAN DFPT Raman tensors and χ⁽²⁾ with their ground state (10 atoms, 5×5×5 k-mesh, further k-points of its own for the field's response): 19 s on 16 vCPUs (AMD EPYC).", "r²SCAN single point, 2 runs (10 atoms): 7 s (100 k-points) and 14 s (432 k-points) on 4 vCPUs (AMD EPYC).", "r²SCAN single point with band energies, 3 runs (10 atoms, 432 k-points): from 11 s (bands at 19 k-points) to 22 s (bands at 140 k-points) on 4 vCPUs (Intel Xeon), summing to 47 s.", "Together these used 76 vCPU-minutes."]}}